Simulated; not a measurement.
{"formula": "Ba4Ga3Sn", "space_group": "Pmm2", "property": "relaxed structure and formation energy", "method": {"name": "r²SCAN", "program": "dft", "known_error": "On alloys and other crystals with few anions or none in our tests, it missed measured formation enthalpies by 0.05 eV per atom and volumes by 1.5% on average. Its competing phases and elements may have used any of our builds. Put on one zero, their energies agreed within 0.13 meV per atom in nine of ten, but about one magnetic run in fifty ended in another state."}, "notes": ["A learned potential took the relaxation's first steps, and DFT finished it. No distortion of lower symmetry was looked for, except any that an order of spins or orbitals brings, so the crystal may be unstable against one.", "The values with spin–orbit coupling rest on a further run, with no atom moved and the spins started along c. All the others leave it out.", "The hull is built from a list of measured and predicted phases of these elements, in the same method. Most of those were relaxed by a learned potential and then loosely by DFT, which in a few left the potential's cell as it was.", "The states at the Fermi level are averaged over about 0.1 eV.", "A label such as Ba1 counts that element's sites, in the structure's order.", "The formation energy is relative to bcc Ba, α-Ga and grey Sn.", "Our list of phases has no other structure of this formula, so none was compared.", "r²SCAN puts grey tin, the reference for Sn, about 0.1 eV per atom too far below white tin, the metal (against the real difference in Mehl et al., arXiv:2010.07168). So a metal's formation energy can be about 0.1 eV too high for each Sn atom, as our fit to measured intermetallics also finds, with a wide scatter. That changes its energy above the hull only where elemental Sn is a competing phase."], "caution": "Some of these results are doubtful; see the notes after them.", "values": {"formation_energy_eV_per_atom": -0.553, "energy_above_hull_meV_per_atom": 75, "cohesive_energy_eV_per_atom": 3.04, "band_gap_eV": 0.0, "states_at_fermi_level_per_eV_per_atom": 0.61, "unenhanced_sommerfeld_coefficient_mJ_per_K2_per_mol_of_atoms": 1.44, "density_g_per_cm3": 4.95, "volume_Å3_per_atom": 36.79, "magnetic_order": "ferromagnetic", "kind_of_order_is_decided_in_this_method": false, "net_moment_μB_per_formula_unit": 1.54, "formation_energy_with_spin_orbit_eV_per_atom": -0.554, "band_gap_with_spin_orbit_eV": 0.0, "states_at_fermi_level_with_spin_orbit_per_eV_per_atom": 0.62, "dimensions_of_bonding": 3, "is_polar": true, "nearest_neighbours_Å": {"Ga–Ga": 2.63, "Ga–Sn": 2.83, "Ba–Ga": 3.5, "Ba–Sn": 3.58}, "neighbours": {"Ba1": "4 Sn at 3.58 Å, 3 Ga (2 at 3.71 and 1 at 3.82 Å) and 6 Ba (2 at 4.25 and 4 at 4.40 Å)", "Ba2": "7 Ga (2 at 3.51, 4 at 3.60 and 1 at 3.67 Å) and 6 Ba (2 at 4.15 and 4 at 4.41 Å)", "Ba3": "5 Ga (4 at 3.55 and 1 at 3.85 Å), 2 Sn at 3.65 Å and 6 Ba (2 at 4.25 and 4 at 4.41 Å)", "Ba4": "6 Ga (2 at 3.50 and 4 at 3.60 Å), 1 Sn at 3.75 Å and 6 Ba (2 at 4.15 and 4 at 4.40 Å)", "Ga1 and Ga3": "2 Ga at 2.63 Å (120° apart) and 7 Ba at 3.50 to 3.85 Å", "Ga2": "2 Sn at 2.83 Å (107° apart) and 7 Ba (4 at 3.55, 1 at 3.67 and 2 at 3.71 Å)", "Sn": "2 Ga at 2.83 Å (107° apart) and 7 Ba (4 at 3.58, 2 at 3.65 and 1 at 3.75 Å)"}, "lowest_mixture_of_other_formulas": [{"formula": "Ba2Sn", "space_group": "Pnma", "share_of_atoms": 0.375, "formation_energy_eV_per_atom": -0.769, "structure_is_from": "the Materials Project"}, {"formula": "Ba5Ga6", "space_group": "P6_3/mcm", "share_of_atoms": 0.344, "formation_energy_eV_per_atom": -0.515, "structure_is_from": "the Materials Project"}, {"formula": "BaGa2", "space_group": "P6/mmm", "share_of_atoms": 0.281, "formation_energy_eV_per_atom": -0.577, "structure_is_from": "the Materials Project"}], "energy_above_that_mixture_meV_per_atom": 75}, "structure": {"cell": {"a": 4.56, "b": 5.135, "c": 12.57}, "sites": [["Ba", "1a", 0, 0, 0], ["Ba", "1b", 0, 0.5, 0.4945], ["Ba", "1c", 0.5, 0, 0.7144], ["Ba", "1d", 0.5, 0.5, 0.219], ["Ga", "1a", 0, 0, 0.3043], ["Ga", "1b", 0, 0.5, 0.7865], ["Ga", "1c", 0.5, 0, 0.4082], ["Sn", "1d", 0.5, 0.5, 0.9206]], "relaxed_in": "r²SCAN", "before_relaxation": {"source": "a calculated one from the Alexandria database", "space_group": "Pmm2", "cell": {"a": 4.607, "b": 5.127, "c": 12.653}, "sites": [["Ba", "1a", 0, 0, 0], ["Ba", "1b", 0, 0.5, 0.4971], ["Ba", "1c", 0.5, 0, 0.7135], ["Ba", "1d", 0.5, 0.5, 0.2188], ["Ga", "1a", 0, 0, 0.3058], ["Ga", "1b", 0, 0.5, 0.7865], ["Ga", "1c", 0.5, 0, 0.4092], ["Sn", "1d", 0.5, 0.5, 0.9216]]}}, "notes_on_the_results": {"notes": ["The magnetic order is undecided, since the lowest states are too close to rank with confidence. DFT often gives a metal weak moments that the real one lacks, so this one's may not be real."]}, "run_times": {"relaxation_and_ground_state": ["The learned potential PET-MAD, first guess at the structure, which DFT may not use (8 atoms): 12 s on 4 vCPUs (AMD EPYC).", "r²SCAN single point, 6 runs (8 atoms): from 15 s (120 k-points, light settings) to 32 s (120 k-points, spin-polarised, light settings) on 4 vCPUs (AMD EPYC), summing to 2.5 min.", "r²SCAN single point, 4 runs (16 atoms, spin-polarised, light settings): from 13 s to 31 s (both of those: 60 k-points) on 16 vCPUs (AMD EPYC), summing to 84 s.", "r²SCAN relaxation, 5 runs (8 atoms): from 21 s (128 k-points, 7 steps) to 77 s (294 k-points, spin-polarised, 5 steps) on 16 vCPUs (AMD EPYC), summing to 3.2 min.", "r²SCAN single point with band energies (8 atoms, 294 k-points, bands at 156 k-points, spin-polarised): 51 s on 16 vCPUs (AMD EPYC).", "r²SCAN single point with density of states (8 atoms, 72 k-points, 576-point k-mesh for the density of states, spin-polarised): 24 s on 16 vCPUs (AMD EPYC).", "r²SCAN+SOC single point with density of states (8 atoms, 72 k-points, 576-point k-mesh for the density of states): 64 s on 16 vCPUs (AMD EPYC).", "Together these used 2.0 vCPU-hours."]}}